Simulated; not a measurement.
{"formula": "MnIn2O5", "space_group": "Pnma", "property": "refractive index and optical absorption", "method": {"name": "r²SCAN+U by independent particles, moved to HSE06's gap, without excitons, local fields, phonons or spin–orbit coupling", "program": "dft", "known_error": "We have no test on magnets, and in our tests on 54 other crystals with direct gaps over 1.2 eV, it missed the refractive index measured below the gap by 3% on average."}, "notes": ["In a magnet one shift for all transitions is crude, and those within an ion's own shell, which colour many such crystals, are missing.", "Spin–orbit coupling, which is left out, may change the gap and this spectrum.", "The onsets share the error of HSE06's gap. In our tests on 44 magnetic insulators of 3d metals, HSE06 missed the measured gap, mostly an edge of absorption, by 0.7 eV on average, and was usually too wide.", "The remaining notes are on the crystal's structure and ground state.", "In our tests on oxides, the gap in r²SCAN with a U missed measured ones by 0.5 eV on average, and was about as often too wide as too narrow.", "r²SCAN+U can choose the wrong magnetic order, or give one to a crystal that really has none."], "values": {"refractive_index_at_long_wavelengths": 2.29, "electronic_permittivity": 5.24, "refractive_index_at_589_nm": 2.44, "refractive_index_at_589_nm_by_polarisation": {"along a": 2.38, "along b": 2.56, "along c": 2.36}, "birefringence_at_long_wavelengths": 0.103, "birefringence_at_589_nm": 0.199, "abbe_number": null, "onset_of_direct_absorption_at_1_per_μm_eV": 2.69, "onset_above_band_gap_eV": 0.06, "onset_of_direct_absorption_at_10_per_μm_eV": 2.85, "direct_absorption_at_589_nm_per_μm": 0, "efficiency_of_an_ideal_solar_cell_0.5_μm_thick_by_direct_absorption_percent": 9.0}, "structure": {"cell": {"a": 7.084, "b": 3.539, "c": 14.528}, "sites": [["Mn", "4c", 0.0968, 0.25, 0.0712], ["In", "4c", 0.0991, 0.25, 0.4165], ["In", "4c", 0.177, 0.25, 0.7562], ["O", "4c", 0.238, 0.25, 0.1757], ["O", "4c", 0.3379, 0.25, 0.0043], ["O", "4c", 0.3751, 0.25, 0.3509], ["O", "4c", 0.432, 0.25, 0.5452], ["O", "4c", 0.4383, 0.25, 0.8264]], "relaxed_in": "r²SCAN+U (U = 1.7 eV on Mn)", "starting_structure": "a calculated one from the Alexandria database"}, "ground_state": {"method": "r²SCAN+U", "program": "dft", "energy_above_hull_meV_per_atom": 36, "magnetic_order": "antiferromagnetic"}, "notes_on_the_results": {"notes": ["Every transition is moved up by 1.04 eV, which makes the least direct gap 2.63 eV, as in HSE06. That is also its band gap.", "The transition across r²SCAN+U's least direct gap, at Γ, is forbidden or nearly so: its Kane energy 2|p|²/m is under 0.01 eV. The first transition at that point whose mean Kane energy is 1 eV or more lies 0.85 eV higher.", "Some polarisation reaches 1 per μm at 2.66 eV, and at 3.14 eV all of them do, a spread of 0.48 eV. By axis, it is first reached at 3.13 eV along a, 2.66 eV along b and 3.14 eV along c.", "Up to 10 eV, the mean ε₂, smoothed by 0.1 eV, has peaks of 1.9 at 2.9 eV and 6.5 at 5.1 eV.", "The mean index rises by 0.1890 from 656 to 486 nm, for an Abbe number of 7.6, which doesn't count, since the crystal absorbs at or near those wavelengths.", "Sunlight (AM1.5G) offers 4.7 mA/cm² above the band gap of 2.63 eV, of which a film 500 nm thick on a mirror, with no reflection at its front, absorbs 4.2. With only the radiative loss of a perfect absorber with that gap, a film's efficiency would be 9.0%."]}, "run_times": {"this_property": ["HSE06 single point with band energies (32 atoms, 24 k-points, bands at 4 k-points, spin-polarised): 1.7 min on 16 vCPUs (AMD EPYC).", "r²SCAN+U single point with independent-particle optics (32 atoms, 112 k-points, 56-point k-mesh for the optics, 246 bands, k·p interpolation between the k-points, spin-polarised): 2.3 min on 16 vCPUs (AMD EPYC).", "r²SCAN+U single point with independent-particle optics (32 atoms, 112 k-points, 1 k-point for the optics, 64 empty bands, spin-polarised): 2.2 min on 16 vCPUs (AMD EPYC).", "Together these used 1.7 vCPU-hours."]}}